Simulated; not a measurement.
{"material": "amorphous SiO₂/largely crystalline HfO₂ with an oxide layer of 75% Pb and 25% Ce", "family": "dipole layers between amorphous silica and largely crystalline hafnia", "design": {"dopant": "Pb", "codopant": "Ce", "share": 25}, "added_cations_1e14_per_cm2": {"Ce": 1.81, "Pb": 5.44}, "method": "Learned potentials made this structure. NEP89 quenched the two films, and PET-MAD relaxed them, and then, with every mass set to 25 u, melted the middle of the stack at 5000 K, held it at 3200 K for 4.5 ps, cooled it to 1400 K in 9 ps and then to 100 K, and relaxed it. r²SCAN at 500 eV (PAW, Γ point, dipole correction) then relaxed it for up to 12 steps, towards 0.12 eV/Å. Atoms tagged 0 stayed where the potentials put them, and those tagged 2 moved as one body. The undoped stacks' and crystalline oxides' values were calculated beforehand in the DFT code, with the same PAW files. A threshold shift is the vacuum step of a blank, which is the same stack with a layer of HfO₂, less this stack's.", "check_against_measurements": "This method missed its check: for six elements, differences between mean shifts were 0.32 V off, where 0.25 was allowed and predicting no change gives 0.44. That supports a large change's direction, and not its size. The other quantities are unchecked. No measured shift was compared for Ce. No measured shift was compared for Pb.", "limits": "There is no silicon channel, gate metal or fixed charge, and the layer was put at the interface by hand. The potentials have no explicit long-range electrostatics. PET-MAD's energies favour large dipoles more than r²SCAN's do, so it probably exaggerates differences between layers. The slab's free faces can set its gap. The melt's height is fixed by an assumed volume for each oxide, which the added thickness mostly repeats.", "note": "This is one small glass. Its step scatters from glass to glass by 0.6 to 1.2 V, depending on the layer, so only the mean of many is a prediction. A state's shares are as the DFT code divides it among the atoms, and another division would give other shares.", "zero_of_the_shifts": "The blank only adds HfO₂ to HfO₂, which should shift nothing, yet its vacuum step lies 0.26 ± 0.05 V from that of the stack with no layer, for an unknown cause. So the zero of these shifts is unsure by about that much, and those from the blank were mostly more negative than the measured ones.", "threshold_shift_of_all_cells_V": {"mean": -0.707, "standard_error": 0.065, "cells": 122, "mean_from_the_stack_with_no_layer": -0.448}, "r2SCAN": {"vacuum_step_hafnia_less_silica_eV": -0.263, "slab_gap_eV": 1.059, "highest_filled_state_shares": {"O": 0.95, "Si": 0.0, "Hf": 0.05, "Pb": 0.0, "Ce": 0.0}, "lowest_empty_state_shares": {"O": 0.03, "Si": 0.0, "Hf": 0.0, "Pb": 0.0, "Ce": 0.97}, "threshold_shift_V": -1.377, "largest_force_left_eV_per_angstrom": 0.072, "dopants": {"Ce": {"effective_coordination_number": 5.4, "oxygen_bond_angstrom": 2.266, "share_of_its_oxygens_on_Si": 0.0, "share_of_its_oxygens_on_Hf": 1.0}, "Pb": {"effective_coordination_number": 3.61, "oxygen_bond_angstrom": 2.373, "share_of_its_oxygens_on_Si": 0.29, "share_of_its_oxygens_on_Hf": 0.76}}, "Si_O_Si_bridges": 43, "oxygens_on_one_Si": 10, "O_O_bonds": 0}, "HSE06_on_that_structure": {"vacuum_step_hafnia_less_silica_eV": -0.293, "slab_gap_eV": 2.531}, "structure_from_the_learned_potentials": {"cell_angstrom": [10.5, 10.5, 30.0], "elements": "O O Si O Si O Si O O O O Si O Si O O Si O O O O O O Si O O O O Si O O O Si Si Si O O Si O O Si O Si O O Si Si O O Si O Si Si O Si Si O O O O O O O O O O O Si O O Si Si O O Hf Hf O O O Hf Hf O O O O Hf Hf O Hf O Hf Hf O O O O O O O Hf Hf O O O O O O O O O Hf Hf O O O Hf Hf O O Hf O Hf O O O O Hf O Hf Hf O Hf Hf O O O O O Hf O Hf O O O O Pb O Pb Ce O O Ce Pb O O O O O Pb Pb O Pb", "tags": "000011001110110101010000001100001000010110110011101011110100011001001010111221221112122122212111212211112111122112121222212221112221122212121221111111111111111111", "positions_angstrom": [[2.664, 7.051, 7.678], [5.564, 3.476, 8.149], [6.219, 0.589, 7.179], [2.446, 10.055, 9.089], [0.757, 7.204, 16.87], [8.57, 1.003, 10.886], [6.163, 3.412, 6.649], [1.375, 8.033, 5.645], [8.991, 0.521, 15.538], [6.566, 6.826, 10.301], [0.151, 7.814, 12.201], [8.824, 4.387, 7.467], [0.401, 8.236, 15.652], [4.812, 1.977, 11.444], [7.292, 1.156, 8.291], [0.506, 5.41, 11.169], [5.41, 6.345, 6.155], [3.964, 7.087, 10.025], [6.736, 7.254, 5.846], [0.454, 9.868, 10.605], [0.376, 8.959, 7.897], [8.032, 5.595, 8.147], [9.531, 3.603, 8.707], [0.558, 3.048, 8.729], [3.46, 4.846, 8.728], [6.916, 9.828, 6.445], [5.137, 2.49, 12.945], [5.918, 1.154, 10.557], [0.179, 8.973, 6.298], [4.008, 6.889, 5.461], [3.392, 2.081, 8.75], [5.607, 4.732, 5.832], [0.867, 3.875, 11.586], [7.649, 8.38, 6.637], [3.836, 6.4, 8.605], [9.908, 4.815, 6.326], [5.872, 1.86, 6.182], [0.876, 9.3, 12.075], [5.21, 6.528, 7.754], [1.199, 7.584, 9.84], [8.581, 2.405, 11.804], [7.77, 8.082, 8.247], [5.18, 7.249, 11.087], [9.12, 6.917, 10.191], [9.162, 8.438, 5.999], [3.307, 0.58, 8.127], [7.82, 6.811, 9.239], [2.494, 9.013, 12.127], [7.582, 3.101, 10.65], [0.934, 4.253, 6.221], [1.994, 3.959, 12.71], [4.21, 3.451, 9.013], [7.338, 1.58, 9.908], [3.695, 0.778, 11.578], [1.133, 9.135, 9.303], [3.936, 9.771, 12.173], [0.987, 2.714, 5.599], [4.477, 3.337, 10.612], [1.383, 4.032, 7.75], [1.86, 5.415, 5.588], [4.829, 0.07, 7.875], [1.196, 3.064, 10.202], [0.474, 10.25, 13.297], [2.594, 0.757, 6.672], [7.766, 3.491, 6.667], [7.948, 2.306, 13.317], [0.278, 0.039, 5.792], [2.464, 6.873, 6.058], [5.096, 8.845, 11.472], [0.528, 1.597, 7.981], [0.096, 6.91, 10.822], [1.073, 1.298, 6.451], [5.588, 6.823, 20.772], [4.862, 6.37, 12.408], [9.354, 5.14, 20.332], [2.476, 8.702, 24.118], [1.005, 8.705, 22.724], [0.152, 1.999, 18.339], [8.976, 8.713, 22.517], [2.478, 1.7, 24.117], [6.346, 8.64, 20.459], [9.993, 0.017, 20.812], [5.413, 10.345, 20.937], [1.33, 10.453, 24.539], [9.304, 3.379, 15.919], [2.477, 5.198, 24.115], [10.394, 3.451, 23.002], [7.766, 3.688, 20.08], [7.73, 5.204, 24.102], [3.775, 6.951, 24.488], [5.14, 6.953, 23.012], [4.306, 4.07, 16.89], [3.774, 10.451, 24.493], [10.334, 6.95, 20.816], [1.552, 0.615, 16.232], [6.045, 6.272, 17.686], [8.977, 1.703, 22.52], [4.071, 0.647, 17.876], [1.008, 5.201, 22.719], [5.138, 10.452, 23.015], [6.078, 5.02, 19.508], [10.064, 7.551, 17.991], [6.03, 3.198, 15.664], [3.924, 5.378, 18.463], [3.722, 8.706, 22.532], [10.477, 4.797, 18.718], [4.195, 5.179, 15.197], [2.257, 7.389, 17.424], [8.194, 6.363, 15.844], [6.252, 8.704, 22.719], [5.141, 3.452, 23.012], [0.418, 3.677, 17.214], [4.993, 3.75, 20.819], [6.254, 1.701, 22.725], [5.578, 3.407, 18.319], [10.395, 6.953, 23.001], [10.147, 8.724, 19.841], [9.027, 6.956, 24.47], [6.584, 10.45, 24.537], [7.729, 8.704, 24.104], [8.98, 5.204, 22.517], [7.775, 2.071, 15.28], [1.33, 3.453, 24.539], [9.025, 10.455, 24.48], [3.726, 1.699, 22.531], [1.152, 9.728, 18.904], [0.198, 10.159, 15.249], [10.281, 3.391, 20.916], [7.732, 1.701, 24.108], [10.392, 10.455, 23.005], [3.774, 3.448, 24.488], [4.263, 7.353, 17.648], [1.953, 0.881, 18.209], [6.254, 5.204, 22.718], [6.585, 3.456, 24.533], [1.332, 6.95, 24.533], [6.821, 0.83, 18.763], [9.025, 3.454, 24.473], [7.949, 7.192, 17.565], [3.726, 5.198, 22.532], [5.875, 10.213, 17.41], [1.008, 1.704, 22.723], [6.586, 6.954, 24.532], [2.815, 2.117, 19.649], [6.228, 0.566, 15.565], [9.551, 5.377, 14.57], [8.133, 8.712, 19.541], [5.982, 4.554, 13.739], [4.935, 1.736, 19.819], [9.974, 3.167, 12.086], [2.435, 3.315, 17.002], [8.991, 1.808, 20.106], [2.645, 4.402, 20.388], [4.767, 8.576, 16.196], [5.178, 8.707, 18.81], [7.874, 6.073, 19.357], [0.602, 5.671, 16.233], [4.442, 9.961, 13.699], [4.146, 1.416, 14.76], [6.304, 8.805, 14.59], [7.338, 8.907, 16.873], [2.774, 5.97, 13.53]]}, "structure_after_r2SCAN": {"cell_angstrom": [10.5, 10.5, 30.0], "elements": "O O Si O Si O Si O O O O Si O Si O O Si O O O O O O Si O O O O Si O O O Si Si Si O O Si O O Si O Si O O Si Si O O Si O Si Si O Si Si O O O O O O O O O O O Si O O Si Si O O Hf Hf O O O Hf Hf O O O O Hf Hf O Hf O Hf Hf O O O O O O O Hf Hf O O O O O O O O O Hf Hf O O O Hf Hf O O Hf O Hf O O O O Hf O Hf Hf O Hf Hf O O O O O Hf O Hf O O O O Pb O Pb Ce O O Ce Pb O O O O O Pb Pb O Pb", "tags": "000011001110110101010000001100001000010110110011101011110100011001001010111221221112122122212111212211112111122112121222212221112221122212121221111111111111111111", "positions_angstrom": [[2.664, 7.051, 7.678], [5.564, 3.476, 8.149], [6.219, 0.589, 7.179], [2.446, 10.055, 9.089], [0.968, 6.938, 16.581], [8.595, 0.904, 10.803], [6.163, 3.412, 6.649], [1.375, 8.033, 5.645], [9.157, 0.377, 15.607], [6.588, 6.825, 10.277], [0.195, 7.746, 12.162], [8.824, 4.387, 7.467], [0.655, 8.028, 15.404], [4.823, 1.97, 11.425], [7.292, 1.156, 8.291], [0.508, 5.345, 11.085], [5.41, 6.345, 6.155], [3.968, 7.031, 10.045], [6.736, 7.254, 5.846], [0.425, 9.822, 10.57], [0.376, 8.959, 7.897], [8.032, 5.595, 8.147], [9.531, 3.603, 8.707], [0.558, 3.048, 8.729], [3.46, 4.846, 8.728], [6.916, 9.828, 6.445], [5.191, 2.446, 12.914], [5.916, 1.142, 10.527], [0.179, 8.973, 6.298], [4.008, 6.889, 5.461], [3.392, 2.081, 8.75], [5.607, 4.732, 5.832], [0.921, 3.834, 11.548], [7.649, 8.38, 6.637], [3.836, 6.4, 8.605], [9.908, 4.815, 6.326], [5.872, 1.86, 6.182], [0.88, 9.245, 12.026], [5.21, 6.528, 7.754], [1.226, 7.553, 9.802], [8.667, 2.287, 11.738], [7.77, 8.082, 8.247], [5.212, 7.28, 11.054], [9.15, 6.902, 10.162], [9.162, 8.438, 5.999], [3.307, 0.58, 8.127], [7.841, 6.811, 9.23], [2.501, 9.006, 12.043], [7.644, 3.032, 10.637], [0.934, 4.253, 6.221], [2.022, 3.946, 12.685], [4.21, 3.451, 9.013], [7.346, 1.535, 9.898], [3.684, 0.791, 11.544], [1.145, 9.113, 9.29], [3.941, 9.765, 12.073], [0.987, 2.714, 5.599], [4.498, 3.342, 10.606], [1.383, 4.032, 7.75], [1.86, 5.415, 5.588], [4.829, 0.07, 7.875], [1.252, 3.027, 10.169], [0.428, 10.192, 13.225], [2.594, 0.757, 6.672], [7.766, 3.491, 6.667], [8.053, 2.112, 13.233], [0.278, 0.039, 5.792], [2.464, 6.873, 6.058], [5.095, 8.899, 11.292], [0.528, 1.597, 7.981], [0.131, 6.86, 10.78], [1.073, 1.298, 6.451], [5.823, 6.481, 20.46], [4.971, 6.497, 12.441], [9.572, 4.815, 20.005], [2.699, 8.359, 23.778], [1.229, 8.362, 22.385], [0.384, 1.741, 18.043], [9.2, 8.37, 22.177], [2.701, 1.358, 23.778], [6.573, 8.299, 20.156], [10.193, -0.321, 20.474], [5.666, 10.016, 20.599], [1.554, 10.111, 24.199], [9.511, 3.189, 15.686], [2.7, 4.856, 23.776], [10.617, 3.109, 22.662], [7.992, 3.343, 19.765], [7.954, 4.861, 23.762], [3.998, 6.608, 24.148], [5.363, 6.61, 22.672], [4.548, 3.871, 16.676], [3.997, 10.109, 24.153], [10.547, 6.611, 20.482], [1.782, 0.434, 15.951], [6.229, 5.904, 17.336], [9.2, 1.36, 22.18], [4.282, 0.297, 17.631], [1.232, 4.858, 22.379], [5.361, 10.11, 22.675], [6.284, 4.706, 19.241], [10.242, 7.226, 17.67], [6.26, 3.115, 15.495], [4.167, 5.114, 18.296], [3.946, 8.364, 22.192], [10.752, 4.533, 18.426], [4.368, 5.139, 15.089], [2.465, 7.073, 17.16], [8.354, 6.078, 15.508], [6.476, 8.361, 22.379], [5.364, 3.109, 22.672], [0.666, 3.424, 16.923], [5.232, 3.414, 20.531], [6.478, 1.358, 22.386], [5.759, 3.075, 18.073], [10.619, 6.61, 22.661], [10.336, 8.38, 19.516], [9.251, 6.613, 24.13], [6.807, 10.108, 24.197], [7.953, 8.361, 23.764], [9.204, 4.862, 22.177], [7.933, 1.894, 15.184], [1.553, 3.11, 24.199], [9.249, 10.113, 24.14], [3.95, 1.357, 22.192], [1.3, 9.424, 18.526], [0.31, 9.969, 15.168], [10.492, 3.055, 20.572], [7.955, 1.359, 23.768], [10.615, 10.113, 22.665], [3.998, 3.105, 24.148], [4.482, 7.05, 17.303], [2.155, 0.586, 17.943], [6.478, 4.861, 22.378], [6.808, 3.113, 24.193], [1.556, 6.607, 24.193], [7.076, 0.543, 18.474], [9.248, 3.111, 24.133], [8.111, 6.872, 17.229], [3.95, 4.856, 22.192], [6.13, 9.915, 17.155], [1.232, 1.361, 22.383], [6.809, 6.612, 24.192], [3.0, 1.791, 19.385], [6.396, 0.395, 15.373], [9.764, 5.103, 14.273], [8.337, 8.385, 19.205], [6.149, 4.47, 13.62], [5.109, 1.424, 19.558], [10.046, 3.065, 12.015], [2.681, 3.104, 16.763], [9.2, 1.48, 19.784], [2.813, 4.111, 20.079], [4.972, 8.295, 15.878], [5.431, 8.358, 18.495], [8.085, 5.728, 19.013], [0.838, 5.423, 15.908], [4.494, 9.855, 13.585], [4.256, 1.235, 14.736], [6.441, 8.628, 14.256], [7.538, 8.599, 16.519], [2.884, 5.953, 13.539]]}, "run_times": ["melt and quench of 2 cells with the learned potential PET-MAD, 64 runs (162 atoms): 2,190 to 7,304 s each on 4 vCPUs (AMD EPYC, Intel Xeon).", "r²SCAN relaxation, 128 runs (162 atoms): 320 to 14,587 s each on 16 vCPUs (AMD EPYC, Intel Xeon).", "HSE06 single point, 3 runs (162 atoms): 591 to 923 s each on 16 vCPUs (AMD EPYC)."]}